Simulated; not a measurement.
{"formula": "La2InAl2", "space_group": "P4/mbm", "property": "orbital make-up of the electronic states", "method": {"name": "r²SCAN, with Löwdin's projections of the states", "program": "our DFT code", "known_error": "In our tests on 61 crystals, our DFT code and VASP agreed within 0.05 eV on a centre and 1 point on a share nine times in ten, but another choice of orbitals often changes a share by 10 to 60% of itself, and typically moves a centre by 0.1 eV, or by 0.3 for an early metal's d and 0.7 for a metal's p."}, "notes": ["Our DFT code projects the states on free atoms' orbitals, made orthogonal by Löwdin's method, and our own script averages over energy, so counts and shares are approximate.", "A shell's centre is the mean energy of the middle 80% of its filled states, over all its element's atoms, and its marks are the means around their 10% and 90% points. Its count includes its share of the bonds, so a formally empty shell has one too.", "Energies are from the Fermi level, and states are counted down to −12 eV, or −17 for La 5d, In 5s, In 5p and Al 3p. A shell may have gaps between its marks, so its centre is a mean and needn't be a level. Weight in a distant band can pull a mark far out, and the centre too.", "Densities of states are of both spins, and are converged to about 5%, except beside narrow peaks and in dips. Those at the Fermi level are averaged over about 0.1 eV, so beside a steep edge they take in its tail.", "The rest of the states lies in shells that aren't named, such as most elements' outer s, or in no orbital, as between the atoms. Most metals' empty p shells aren't projected on, so their neighbours' counts and shares take in part of that weight.", "The d shell of La is wide enough to take in part of the neighbours' states, so its weight in the filled states and at the Fermi level can be too high.", "The f shell of La is empty in the free atom, so its count is mixed in from other states, and its weight in the filled states and at the Fermi level depends much on the projection.", "These states are calculated without spin–orbit coupling, which would split In 5p."], "values": {"filled_shells": {"La 5d": {"electrons_per_atom": 2.2, "centre_eV": -1.52, "lower_mark_eV": -5.1, "upper_mark_eV": -0.2}, "La 4f": {"electrons_per_atom": 0.1, "centre_eV": -1.03, "lower_mark_eV": -3.5, "upper_mark_eV": -0.1}, "In 5s": {"electrons_per_atom": 1.1, "centre_eV": -5.69, "lower_mark_eV": -7.1, "upper_mark_eV": -2.7}, "In 5p": {"electrons_per_atom": 2.2, "centre_eV": -2.01, "lower_mark_eV": -5.2, "upper_mark_eV": -0.6}, "Al 3p": {"electrons_per_atom": 2.1, "centre_eV": -1.9, "lower_mark_eV": -5.7, "upper_mark_eV": -0.3}}, "states_at_the_fermi_level_per_eV_per_atom": 0.93, "mean_states_per_eV_per_atom_in_ranges_from_the_fermi_level": {"−1.5 to 0 eV": 0.87, "−0.3 to 0 eV": 0.79, "0 to 0.3 eV": 0.59, "0 to 1.5 eV": 0.6}, "shares_at_the_fermi_level_percent": {"La 5d": 48, "Al 3p": 31, "In 5p": 5, "La 4f": 4, "In 5s": 1, "the rest": 10}, "states_at_the_fermi_level_per_eV_per_atom_of_its_element": {"La 5d": 1.12, "La 4f": 0.1, "In 5s": 0.058, "In 5p": 0.25, "Al 3p": 0.72}}, "structure": {"cell": {"a": 7.466, "c": 4.902}, "sites": [["La", "4g", 0.1716, 0.6716, 0], ["In", "2b", 0, 0, 0.5], ["Al", "4h", 0.3737, 0.8737, 0.5]], "relaxed_in": "r²SCAN", "starting_structure": "a calculated one from the Alexandria database"}, "ground_state": {"method": "r²SCAN", "program": "our DFT code", "energy_above_hull_meV_per_atom": 79, "magnetic_order": "none"}, "notes_on_the_results": {"notes": ["Within 1.5 eV of the Fermi level the density of states, per eV and atom and averaged over about 0.1 eV, is highest (1.23) at −0.80 eV. It stays above half of that from −1.68 to −0.33 eV, which reaches beyond those 1.5 eV. Within 1.5 eV of the Fermi level it is lowest (0.36) at +0.30 eV."]}, "run_times": {"this_property": ["Our DFT code, r²SCAN single point with density of states (10 atoms, 175 k-points, 1,134-point k-mesh for the density of states): 16 s on 16 vCPUs (AMD EPYC)."]}}